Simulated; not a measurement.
{"formula": "Mg2V2O7", "space_group": "P2_1/c", "property": "point defect", "of": {"defect": "interstitial Mg"}, "method": {"name": "HSE06 supercell at one k-point, with the atoms held where r²SCAN left them after a search in PBEsol, and corrected for its size", "program": "VASP 6.6.1, with our DFT code for the band gap and the permittivities, and pydefect 0.10.1 for the correction"}, "notes": ["Charges from +2 to −2 were calculated, in a supercell of 88 atoms whose images lie 10.5 Å apart. There, at one mean-value k-point, away from Γ, VASP relaxed eleven defect structures with PBEsol, and then, with r²SCAN, the best at each charge that the defect held. A relaxation stops, often at its first step in the second functional, once it is predicted to gain under 4 meV more in the first or 8 meV in the second, and that gain is counted. One that runs out of steps may have up to 50 meV left. The size correction (after Kumagai and Oba) uses a static permittivity of 7.2 to 9.2 by axis.", "A charge more negative than 0 would be unusual for this defect, and isn't counted.", "Each charge's spin was chosen at a k-point that splits degenerate levels, and in PBEsol unless another came close there, so a higher one may be the true one. Only its likeliest places were calculated, so a lower one may have been missed. Only the nearest neighbours are listed, so longer bonds may be left out.", "In such a compound of V, HSE06's gap may be too wide as well as too narrow, and the levels' depths err with it.", "The remaining notes are on the crystal's structure and ground state.", "In our tests on thirteen oxides of pentavalent V, the gap in r²SCAN was from 13% narrower than the measured one to 30% wider, and more often wider."], "caution": "Some of these results are doubtful; see the notes after them.", "structure": {"cell": {"a": 6.602, "b": 8.388, "c": 9.457, "beta": 100.71}, "sites": [["Mg", "4e", 0.1469, 0.1215, 0.4637], ["Mg", "4e", 0.3077, 0.1105, 0.1811], ["V", "4e", 0.1931, 0.02, 0.8143], ["V", "4e", 0.3595, 0.7419, 0.0308], ["O", "4e", 0.0288, 0.0781, 0.2472], ["O", "4e", 0.149, 0.6216, 0.9956], ["O", "4e", 0.1718, 0.1309, 0.9598], ["O", "4e", 0.2519, 0.1406, 0.6845], ["O", "4e", 0.3226, 0.6278, 0.652], ["O", "4e", 0.3917, 0.6297, 0.3767], ["O", "4e", 0.4295, 0.1307, 0.399]], "relaxed_in": "r²SCAN", "starting_structure": "a measured one from the Crystallography Open Database"}, "values": {"host_band_gap_eV": 4.78, "stable_charges": [2, 1, 0], "further_charges_may_be_stable": true, "transition_levels": [{"charges": "+2/+1", "above_valence_band_eV": 2.33, "below_conduction_band_eV": 2.46}, {"charges": "+1/0", "above_valence_band_eV": 3.16, "below_conduction_band_eV": 1.63}]}, "ground_state": {"method": "r²SCAN", "program": "our DFT code", "energy_above_hull_meV_per_atom": 0, "magnetic_order": "none"}, "notes_on_the_results": {"notes": ["VASP then ran HSE06 on four of the defect's structures and on the perfect cell, with the atoms held. Those are the states that were stable in r²SCAN or might become so, and the hybrid hasn't tested any other charge. The valence-band top is the perfect cell's highest level, moved by r²SCAN's step from its k-point to the true top, and the gap of 4.8 eV is HSE06's by our DFT code.", "The study in r²SCAN has these doubts. At a charge of −1, but for the move of the conduction-band bottom to HSE06's, electrons are bound hardly more deeply than in the perfect crystal, if at all, and may lie on the host. So that charge isn't counted. Whether a charge more negative than 0 is stable isn't known, since that turns on an energy that this method can't give. The hybrid ran only on its structures, so a level beside a charge of −1 isn't settled here either.", "As the Fermi level rises through the gap, the defect's charge seems to go from +2 to +1, then 0, then −1. (+2/+1) lies 2.33 eV above the valence-band top and 2.46 eV below the conduction-band bottom. (+1/0) lies 3.16 eV above the valence-band top and 1.63 eV below the conduction-band bottom. (0/−1) isn't settled, and came out 3.84 eV above the valence-band top and 0.95 eV below the conduction-band bottom.", "Counting from the valence-band top, the study from r²SCAN's energies, in the same gap, has (+2/+1) at 2.70 eV; (+1/0) at 3.49 eV; (0/−1) at 4.08 eV. Not all of that study's levels are settled.", "At a charge of +2, it has 4 O at 1.95 to 2.15 Å. At a charge of +1, with one unpaired electron and 89% of the atoms' spin on one V, it has 5 O at 1.95 to 2.24 Å. At a charge of 0, with two unpaired electrons and 89% of the atoms' spin on two V, it has 5 O at 1.97 to 2.35 Å. At a charge of −1, with three unpaired electrons and 88% of the atoms' spin on three V, it has 5 O at 1.96 to 2.37 Å.", "At a charge of −1, HSE06 leaves a force of 1.2 eV/Å, net of any in the perfect cell, on an atom, so that state might gain up to some tenths of an eV by relaxing.", "At a charge of −1 the defect has more electrons than its kind usually holds. The extra electrons may be trapped on the host's atoms beside it, and no run shows whether they would be lower if trapped far away."], "on_the_method": {"known_error": "This sort of defect wasn't checked systematically, but donors' levels deeper than 0.1 eV were 0.3 eV from measured ones on average, and anion vacancies' 0.5 eV."}}, "run_times": {"this_property": ["Our DFT code, r²SCAN single point (44 atoms, 24 k-points): 8 s on 16 vCPUs (AMD EPYC).", "Our DFT code, HSE06 single point with band energies (44 atoms, 12 k-points, bands at 3 k-points): 3.8 min on 16 vCPUs (AMD EPYC).", "Our DFT code, r²SCAN single point with band energies (44 atoms, 36 k-points, bands at 4 k-points): 12 s on 16 vCPUs (AMD EPYC).", "Our DFT code, r²SCAN DFPT Γ-point phonons, permittivity and Born charges with their ground state (44 atoms, 24 k-points, further k-points of its own for the field's response): 3.5 min on 16 vCPUs (AMD EPYC).", "pydefect, finite-size charge corrections, 14 runs: 2 to 3 s each on 4 vCPUs, summing to 33 s.", "Its runs, timed or not, include those on the perfect crystal, and the semilocal search for the defect's structures."]}}